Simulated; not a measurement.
{"formula": "As5Te7I", "space_group": "Cm", "property": "Bader charges", "method": {"name": "r²SCAN+rVV10, with Bader's analysis of the density", "program": "our DFT code", "known_error": "In our tests on over 100 crystals, our DFT code's and VASP's mean charges of an element differed by 0.01 e in the median, and by about 0.3 e at most, in perchlorates, where our DFT code's match a calculation with all the electrons."}, "notes": ["Sites are numbered by element in the order of the structure's list, and are given only where an element's atoms differ by 0.05 e or more.", "A Bader charge is not an oxidation state: in a salt it's usually smaller, and in an alloy it also counts how the atoms share the space.", "Our own script averages the atoms' charges, and gives any maximum of the density on a bond between two like atoms of a non-metal or metalloid to those atoms.", "The values leave out spin–orbit coupling."], "caution": "The crystal's structure or ground state is in some doubt; see the notes after the results.", "structure": {"cell": {"a": 14.602, "b": 3.984, "c": 14.404, "beta": 109.48}, "sites": [["As", "2a", 0, 0, 0], ["As", "2a", 0.0383, 0, 0.6251], ["As", "2a", 0.302, 0, 0.7435], ["As", "2a", 0.3541, 0, 0.4149], ["As", "2a", 0.6852, 0, 0.2019], ["Te", "2a", 0.1586, 0, 0.3325], ["Te", "2a", 0.1926, 0, 0.0582], ["Te", "2a", 0.4688, 0, 0.1126], ["Te", "2a", 0.5749, 0, 0.5161], ["Te", "2a", 0.7642, 0, 0.8511], ["Te", "2a", 0.8462, 0, 0.5616], ["Te", "2a", 0.8826, 0, 0.2886], ["I", "2a", 0.4969, 0, 0.8095]], "relaxed_in": "r²SCAN+rVV10", "starting_structure": "a calculated one from the Materials Project"}, "values": {"mean_charges_e": {"As": 0.18, "Te": -0.1, "I": -0.2}, "charges_of_unlike_sites_e": {"As1": 0.13, "As2": 0.08, "As3": 0.22, "As4": 0.22, "As5": 0.24, "Te1": -0.15, "Te2": -0.15, "Te3": -0.05, "Te4": -0.05, "Te5": -0.04, "Te6": -0.12, "Te7": -0.14}, "mean_basin_volumes_Å3": {"As": 22.2, "Te": 35.3, "I": 37.1}}, "ground_state": {"method": "r²SCAN+rVV10", "program": "our DFT code", "energy_above_hull_meV_per_atom": 29, "magnetic_order": "none"}, "notes_on_the_results": {"notes": ["The remaining notes are on the crystal's structure and ground state.", "Another structure of this formula, one from the Materials Project in space group Cm too but with its atoms arranged differently, lies 16 meV per atom below the crystal.", "In r²SCAN+rVV10, a gap as narrow as this crystal's is often half the real one, or less."]}, "run_times": {"this_property": ["Our DFT code, r²SCAN+rVV10 single point with Bader charges (13 atoms, 135 k-points): 37 s on 16 vCPUs (AMD EPYC)."]}}